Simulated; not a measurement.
{"formula": "In2S5", "space_group": "Cc", "property": "Seebeck coefficient against doping and temperature", "of": {"carriers": "holes"}, "method": {"name": "Boltzmann equation at a constant relaxation time, on r²SCAN's bands with spin–orbit coupling and without rVV10", "program": "The DFT code and BoltzTraP2 26.3.1", "known_error": "In our only tests with gaps over 1 eV in r²SCAN, on three oxides and TiCoSb, whose gaps reach 2.2 eV, it fell short of all 14 measured coefficients, typically by a third. Our checks add no k-points between the lines that a note describes, so a value can occasionally be off by several times what they show, above all where many bands cross near an edge, as in a supercell."}, "notes": ["Each mass is that of one parabolic band with as many holes and the same conductivity or Seebeck coefficient.", "The values without an axis are for grains of all orientations side by side. In so low a symmetry the axes are the conductivity's principal ones, which are found anew at each doping and temperature.", "While one sign of carrier conducts, the coefficient depends on how the relaxation time changes with energy, and not on its length. The second set of values has scattering in proportion to the density of states, which in doped crystals missed measurements by more, nearly always falling short, and sometimes had the wrong sign.", "The highest power factor is sought among the dopings of 10¹⁷ to 10²¹ per cm³ that give the coefficient the carriers' own sign, and leave the Fermi level within 0.5 eV of the gap.", "Doping only moves the Fermi level in the static crystal's bands, which is crude at 10²¹ per cm³. Phonon drag and polarons are left out, and whether the crystal can be so doped or so heated isn't calculated.", "The remaining notes are on the crystal's structure and ground state.", "The gap in r²SCAN+rVV10 is typically 20 to 30% too narrow, by our tests."], "caution": "The crystal's structure or ground state is in some doubt; see the notes after the results.", "values": {"net_doping_per_cm3": [1e+18, 1e+19, 1e+20, 1e+21], "seebeck_coefficient_microvolt_per_K": {"300 K": [659, 461, 265, 86], "600 K": [724, 526, 328, 133], "900 K": [750, 555, 357, 157]}, "seebeck_coefficient_with_scattering_by_density_of_states_microvolt_per_K": {"300 K": [620, 422, 232, 91], "600 K": [713, 514, 318, 132], "900 K": [678, 547, 350, 151]}, "seebeck_coefficient_by_axis_microvolt_per_K": {"best conducting": {"300 K": [670, 472, 274, 96], "600 K": [734, 536, 338, 145], "900 K": [765, 568, 370, 168]}, "second": {"300 K": [687, 489, 292, 90], "600 K": [736, 537, 337, 132], "900 K": [750, 555, 356, 153]}, "third": {"300 K": [610, 412, 216, 47], "600 K": [679, 481, 283, 96], "900 K": [710, 518, 321, 127]}}, "conductivity_over_relaxation_time_1e18_per_ohm_m_s": {"300 K": [0.013, 0.13, 1.3, 11], "600 K": [0.011, 0.11, 1.1, 9.9], "900 K": [0.0098, 0.098, 0.97, 9.0]}, "conductivity_over_relaxation_time_by_axis_1e18_per_ohm_m_s": {"best conducting": {"300 K": [0.016, 0.16, 1.6, 14], "600 K": [0.014, 0.14, 1.4, 14], "900 K": [0.013, 0.13, 1.3, 13]}, "second": {"300 K": [0.013, 0.13, 1.3, 13], "600 K": [0.013, 0.13, 1.3, 12], "900 K": [0.012, 0.12, 1.2, 11]}, "third": {"300 K": [0.011, 0.11, 0.99, 5.0], "600 K": [0.0062, 0.062, 0.59, 4.1], "900 K": [0.0046, 0.045, 0.44, 3.5]}}, "undoped_seebeck_coefficient_microvolt_per_K": {"900 K": -599}, "undoped_seebeck_coefficient_with_scattering_by_density_of_states_microvolt_per_K": {"900 K": -789}, "undoped_seebeck_coefficient_by_axis_microvolt_per_K": {"best conducting": {"900 K": -572}, "second": {"900 K": -739}, "third": {"900 K": -469}}, "undoped_conductivity_over_relaxation_time_1e18_per_ohm_m_s": {"900 K": 0.0011}, "undoped_conductivity_over_relaxation_time_by_axis_1e18_per_ohm_m_s": {"best conducting": {"900 K": 0.0012}, "second": {"900 K": 0.0012}, "third": {"900 K": 0.001}}, "undoped_carriers_of_each_sign_per_cm3": {"900 K": 1.6e+16}, "fermi_level_below_the_valence_band_top_eV": {"300 K": [-0.14, -0.08, -0.01, 0.08], "600 K": [-0.33, -0.21, -0.09, 0.07], "900 K": [-0.53, -0.35, -0.17, 0.04]}, "conductivity_mass_in_electron_masses": {"300 K": [2.1, 2.1, 2.2, 2.6], "600 K": [2.5, 2.5, 2.6, 2.8], "900 K": [2.9, 2.9, 2.9, 3.1]}, "seebeck_mass_in_electron_masses": {"300 K": [3.6, 3.6, 3.6, 3.0], "600 K": [3.0, 3.0, 3.0, 2.6], "900 K": [2.5, 2.5, 2.5, 2.2]}, "highest_power_factor_over_relaxation_time_1e10_W_per_m_K2_s": {"300 K": 12, "600 K": 19, "900 K": 23}, "doping_at_that_power_factor_per_cm3": {"300 K": 3e+20, "600 K": 6e+20, "900 K": 7e+20}, "seebeck_coefficient_at_that_power_factor_microvolt_per_K": {"300 K": 169, "600 K": 181, "900 K": 187}, "gap_of_these_bands_eV": 1.44}, "structure": {"cell": {"a": 3.98, "b": 14.93, "c": 11.157, "beta": 94.26}, "sites": [["In", "4a", 0, 0.0127, 0], ["In", "4a", 0.0507, 0.3765, 0.7427], ["S", "4a", 0.0512, 0.0199, 0.2612], ["S", "4a", 0.1035, 0.3167, 0.1374], ["S", "4a", 0.3729, 0.3509, 0.9906], ["S", "4a", 0.4358, 0.2819, 0.2788], ["S", "4a", 0.4979, 0.1122, 1.0104]], "relaxed_in": "r²SCAN+rVV10", "starting_structure": "a guess, made by putting other elements into another crystal's structure, and relaxing or resizing it with learned potentials"}, "ground_state": {"method": "r²SCAN+rVV10", "program": "dft", "energy_above_hull_meV_per_atom": 73, "magnetic_order": "none"}, "notes_on_the_results": {"notes": ["The bands have a gap of 1.44 eV, against a gap of 1.44 eV without spin–orbit coupling.", "Within 0.3 eV of their top, the valence bands have maxima at Γ (one valley) and at the zone-boundary point k = (0, 1, 0.5) (one valley, shared by 2 bands). Here k is in the reciprocal axes of the conventional cell. Valleys with a barrier of under 15 meV between them count as one. Where two bands cross, the interpolation can make the crossing look like a valley.", "The sums count the calculated bands' states within 1.2 eV of the band edges, with BoltzTraP2's limit on the Fermi function's argument (fd._FD_XMAX) set to 60. For the second set, our script finds the mean squared velocity at each energy in bins of 0.005 meV, on up to eight randomly shifted k-meshes.", "BoltzTraP2 interpolated the bands from 649 k-points that symmetry leaves distinct, and misses further points near the edges by about 2 meV. The crystal's lattice planes lie up to 11.1 Å apart, so each k-point near a band edge was put on a line of 12 across the zone, at right angles to those planes. As a check, the sums were repeated with lines of half as many, and with a Fourier series that is smoother from one line to the next, each time with other random shifts. That changes the given tables of Seebeck coefficients and conductivities by 2% or less, with a coefficient's size taken as at least 86 μV/K and at most 500.", "At 900 K and light doping, the undoped crystal's own electrons and holes shrink the second set's values. Those values then hang on the gap.", "The undoped values hang on the gap, and the coefficient above all on the assumption that electrons and holes have the same relaxation time. At 900 K they hold only for a perfect crystal, since a real one's defects can outnumber so few carriers. At 300 and 600 K so few carriers cross the gap that they aren't given.", "The remaining notes are on the crystal's structure and ground state.", "The crystal's strongest bonds, judged by their lengths, formed layers before its relaxation, and now form a three-dimensional network.", "An estimate puts this formula's other structure higher. It rests on a stored DFT result in the DFT code's r²SCAN, shifted by a fit to the scale of the DFT code's r²SCAN+rVV10. Only the shift depends on a structure that a learned potential relaxed."]}, "run_times": {"this_property": ["r²SCAN single point (14 atoms, 40 k-points): 10 s on 4 vCPUs (AMD EPYC).", "r²SCAN single point (14 atoms, 135 k-points): 10 s on 16 vCPUs (AMD EPYC).", "r²SCAN single point with band energies (14 atoms, 40 k-points, bands at 83 k-points): 33 s on 16 vCPUs (Intel Xeon).", "r²SCAN single point with band energies, 2 runs (14 atoms, 40 k-points): 17 s (bands at 21 k-points) and 19 s (bands at 30 k-points) on 4 vCPUs (AMD EPYC).", "r²SCAN+SOC single point with band energies, 3 runs (14 atoms, 40 k-points): from 31 s (bands at 81 k-points) to 71 s (bands at 131 k-points) on 16 vCPUs, summing to 2.4 min.", "r²SCAN+SOC single point with band energies, 2 runs (14 atoms, 40 k-points): 2.8 min (bands at 215 k-points) and 3.3 min (bands at 214 k-points) on 16 vCPUs (Intel Xeon).", "BoltzTraP2, band interpolation and Boltzmann transport, 3 runs (14 atoms, 18 bands): from 27 s (649 irreducible k-points) to 30 s (499 irreducible k-points) on 4 vCPUs (Intel Xeon), summing to 85 s.", "BoltzTraP2, band interpolation and search for valleys (14 atoms, 18 bands, 226 irreducible k-points): 4 s on 4 vCPUs (AMD EPYC).", "Together these used 2.6 vCPU-hours."]}}